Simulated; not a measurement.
{"formula": "Sr3MoO6", "space_group": "P2_1/c", "property": "surface energy and band edges", "of": {"face": "(0 0 1)", "terminations": ["O, with O at 0.17 Å and SrMo at 0.54 Å beneath it as cut", "O, with 2 Sr at 0.27 Å beneath it as cut"]}, "method": {"name": "r²SCAN on a slab, with HSE06 for the band edges that are marked so", "program": "dft", "known_error": "In our tests on ten faces, ionisation energies were on average 0.4 eV off in HSE06 and 0.8 in r²SCAN, and up to 1.1 and 1.7 too low (MgO), and seven faces' affinities 0.3 and 0.4 eV off on average, and up to 0.9 and 1.2; the surface energy is untested."}, "notes": ["The band edges are the crystal's own, and leave out the face's states in the gap, which either side may hold.", "The cut breaks 19.9 Sr–O (2.45 to 3.07 Å) and 2.8 Mo–O (1.93 Å) bonds per nm², for the two new faces together.", "The slab's two sides differ, so its energy and stress are their means, and any pair of numbers is in the order of the terminations.", "The slab is bare and stoichiometric. A learned potential (PET-OMat) chose its cut and starting positions, from which r²SCAN relaxed it, with its middle held. A reconstruction may have been missed.", "The remaining notes are on the crystal's structure and ground state.", "The gap in r²SCAN is typically 20 to 30% too narrow, by our tests."], "caution": "Some of these results are doubtful; see the notes after them.", "structure": {"cell": {"a": 5.809, "b": 6.07, "c": 10.154, "beta": 124.84}, "sites": [["Sr", "2a", 0, 0, 0], ["Sr", "4e", 0.2598, 0.0532, 0.7453], ["Mo", "2d", 0.5, 0, 0.5], ["O", "4e", 0.1805, 0.0465, 0.2828], ["O", "4e", 0.2752, 0.6727, 0.0449], ["O", "4e", 0.3989, 0.2369, 0.0646]], "relaxed_in": "r²SCAN", "starting_structure": "a calculated one from the Alexandria database", "slab": {"atoms": 60, "thickness_A": 25.0, "surface_cell": {"a": 5.81, "b": 6.07, "gamma": 90.0}}}, "values": {"mean_surface_energy_J_per_m2": 0.85, "ionisation_energy_eV": [5.54, 4.69], "electron_affinity_eV": [2.84, 2.0], "ionisation_energy_hse06_eV": [6.25, 5.41], "electron_affinity_hse06_eV": [2.56, 1.71], "filled_surface_states_above_valence_top_eV": 0.47, "mean_tensile_surface_stress_averaged_over_directions_N_per_m": 0.5, "outer_atoms_move_out_from_slab_middle_A": [{"O": 0.52}, {"O": -0.07}]}, "ground_state": {"method": "r²SCAN", "program": "dft", "energy_above_hull_meV_per_atom": 13, "magnetic_order": "none"}, "notes_on_the_results": {"notes": ["Relaxing moves O atoms by up to 1.1 Å, so the values are of a face that has rearranged, and may no longer end as it was cut.", "The remaining notes are on the crystal's structure and ground state.", "The crystal lies 13 meV per atom above another structure of this formula, one built by analogy with a form of Sr₃WO₆, in space group P1."]}, "run_times": {"this_property": ["The learned potential PET-OMat, first guess at the structure, which DFT may not use (20 atoms): 10 s on 4 vCPUs (Intel Xeon).", "The learned potential PET-OMat, screening and relaxations of candidate slabs, 4 runs (at most 128 atoms): from 1.8 min (1 face) to 11 min (14 faces) on 16 vCPUs, summing to 18 min.", "r²SCAN relaxation in a fixed cell, 6 runs (cell with vacuum): from 28 s (40 atoms, 6 k-points, 8 steps) to 53 s (60 atoms, 9 k-points, 8 steps) on 16 vCPUs (AMD EPYC), summing to 3.9 min.", "r²SCAN single point, 7 runs (cell with vacuum): from 26 s (40 atoms, 12 k-points) to 69 s (60 atoms, 16 k-points) on 16 vCPUs (AMD EPYC), summing to 4.9 min.", "r²SCAN single point, 6 runs: from 14 s (20 atoms, 48 k-points) to 43 s (40 atoms, 6 k-points, cell with vacuum) on 4 vCPUs (AMD EPYC), summing to 2.6 min.", "r²SCAN single point with band energies, 3 runs (60 atoms, cell with vacuum): from 68 s (12 k-points, bands at 16 k-points) to 1.8 min (16 k-points, bands at 29 k-points) on 16 vCPUs (AMD EPYC), summing to 4.6 min.", "r²SCAN single point with band energies, 2 runs (20 atoms, bands at 1 k-point): 10 s (36 k-points) and 11 s (24 k-points) on 4 vCPUs (AMD EPYC).", "HSE06 single point with band energies (20 atoms, 36 k-points, bands at 5 k-points): 32 s on 16 vCPUs (AMD EPYC).", "HSE06 single point, 3 runs (40 atoms, cell with vacuum): from 5.6 min to 12 min (both of those: 6 k-points) on 16 vCPUs (AMD EPYC), summing to 30 min.", "Together these used 17 vCPU-hours.", "These runs were for 3 cuts of its faces together."]}}